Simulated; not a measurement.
{"formula": "La2Ni3CuGe4", "space_group": "P-4m2", "property": "Bader charges", "method": {"name": "r²SCAN, with Bader's analysis of the density", "program": "our DFT code", "known_error": "In our tests on over 100 crystals, our DFT code's and VASP's mean charges of an element differed by 0.01 e in the median, and by about 0.3 e at most, in perchlorates, where our DFT code's match a calculation with all the electrons."}, "notes": ["Sites are numbered by element in the order of the structure's list, and are given only where an element's atoms differ by 0.05 e or more.", "A Bader charge is not an oxidation state: in a salt it's usually smaller, and in an alloy it also counts how the atoms share the space.", "Our own script averages the atoms' charges, and gives any maximum of the density on a bond between two like atoms of a non-metal or metalloid to those atoms.", "Electrons between the atoms, as in an electride, count as an atom's unless the density has a maximum there."], "structure": {"cell": {"a": 4.208, "c": 9.763}, "sites": [["La", "2g", 0, 0.5, 0.2497], ["Ni", "1a", 0, 0, 0], ["Ni", "2g", 0, 0.5, 0.6195], ["Cu", "1b", 0.5, 0.5, 0], ["Ge", "1c", 0.5, 0.5, 0.5], ["Ge", "1d", 0, 0, 0.5], ["Ge", "2g", 0, 0.5, 0.8694]], "relaxed_in": "r²SCAN", "starting_structure": "a calculated one from the Alexandria database"}, "values": {"mean_charges_e": {"La": 1.54, "Ni": -0.43, "Cu": -0.2, "Ge": -0.4}, "charges_of_unlike_sites_e": {"Ni1": -0.32, "Ni2": -0.49, "Ge1": -0.25, "Ge2": -0.25, "Ge3": -0.55}, "mean_basin_volumes_Å3": {"La": 20.6, "Ni": 14.7, "Cu": 14.3, "Ge": 18.3}}, "ground_state": {"method": "r²SCAN", "program": "our DFT code", "energy_above_hull_meV_per_atom": 5, "magnetic_order": "none"}, "run_times": {"this_property": ["Our DFT code, r²SCAN single point with Bader charges (10 atoms, 576 k-points): 58 s on 4 vCPUs (AMD EPYC)."]}}